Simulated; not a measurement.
{"formula": "SrCa3N2Br2", "space_group": "Pm", "property": "electric field gradients and quadrupole couplings", "method": {"name": "r²SCAN", "program": "dft", "known_error": "In our tests on 74 crystals, 83 quadrupole couplings of various elements lay typically 10% from the measured ones, and within 25% four times in five, though small ones can be far off."}, "notes": ["The gradients are for atoms at rest. Vzz is the tensor's principal value of largest size. A coupling is the size of eQVzz/h, for the isotope's tabulated quadrupole moment Q (Stone, IAEA, INDC(NDS)-0833, 2021). A site's number counts its element's sites in the structure's order.", "The remaining notes are on the crystal's structure and ground state.", "The gap in r²SCAN is typically 20 to 30% too narrow, by our tests."], "caution": "Some of these results are doubtful; see the notes after them.", "structure": {"cell": {"a": 6.513, "b": 3.759, "c": 7.338, "beta": 107.29}, "sites": [["Sr", "1a", 0, 0, 0], ["Ca", "1a", 0.4543, 0, 0.3661], ["Ca", "1b", 0.5046, 0.5, 0.0223], ["Ca", "1b", 0.9551, 0.5, 0.3656], ["N", "1a", 0.725, 0, 0.1929], ["N", "1b", 0.2367, 0.5, 0.1951], ["Br", "1a", 0.2345, 0, 0.6838], ["Br", "1b", 0.7195, 0.5, 0.6756]], "relaxed_in": "r²SCAN", "starting_structure": "a calculated one from the Materials Project"}, "values": {"sites": {"Sr": {"Vzz_1e21_V_per_m2": -1.35, "asymmetry": 0.84, "isotope": "87Sr", "quadrupole_coupling_size_MHz": 9.97, "highest_NQR_line_MHz": 1.56}, "Ca1": {"Vzz_1e21_V_per_m2": 2.03, "asymmetry": 0.27, "isotope": "43Ca", "quadrupole_coupling_size_MHz": 2.0, "highest_NQR_line_MHz": 0.425}, "Ca2": {"Vzz_1e21_V_per_m2": 2.39, "asymmetry": 0.11, "isotope": "43Ca", "quadrupole_coupling_size_MHz": 2.36, "highest_NQR_line_MHz": 0.505}, "Ca3": {"Vzz_1e21_V_per_m2": 2.15, "asymmetry": 0.21, "isotope": "43Ca", "quadrupole_coupling_size_MHz": 2.12, "highest_NQR_line_MHz": 0.452}, "N1": {"Vzz_1e21_V_per_m2": 1.02, "asymmetry": 0.68, "isotope": "14N", "quadrupole_coupling_size_MHz": 0.502, "highest_NQR_line_MHz": 0.462}, "N2": {"Vzz_1e21_V_per_m2": 1.09, "asymmetry": 0.45, "isotope": "14N", "quadrupole_coupling_size_MHz": 0.54, "highest_NQR_line_MHz": 0.465}, "Br1": {"Vzz_1e21_V_per_m2": 9.86, "asymmetry": 0.13, "Vzz_axis": "at 49° to its shortest bond (to Ca)", "isotope": "79Br", "quadrupole_coupling_size_MHz": 73.6, "highest_NQR_line_MHz": 36.9}, "Br2": {"Vzz_1e21_V_per_m2": 8.9, "asymmetry": 0.1, "Vzz_axis": "at 48° to its shortest bond (to Ca)", "isotope": "79Br", "quadrupole_coupling_size_MHz": 66.5, "highest_NQR_line_MHz": 33.3}}}, "ground_state": {"method": "r²SCAN", "program": "dft", "energy_above_hull_meV_per_atom": 13, "magnetic_order": "none"}, "notes_on_the_results": {"notes": ["By Löwdin's projections, Br1's p orbital along the axis of Vzz holds 1.77 electrons, and the two across it 1.84 each on average; Br2's p orbital along the axis of Vzz holds 1.77 electrons, and the two across it 1.83 each on average. These counts move charge from anions to cations, so they compare only between sites with like neighbours, and to about 0.03 electron. In our tests an imbalance of under 0.2 electron followed the gradient poorly.", "Where the asymmetry is near 1, Vzz's sign and axis say little."]}, "run_times": {"this_property": ["r²SCAN single point with electric field gradients (8 atoms, 210 k-points): 21 s on 4 vCPUs (Intel Xeon).", "r²SCAN single point (8 atoms, 210 k-points): 38 s on 4 vCPUs (Intel Xeon).", "Together these used 3.9 vCPU-minutes."]}}